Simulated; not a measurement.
{"formula": "CrF3", "space_group": "R-3c", "property": "relaxed structure and ground state", "method": {"name": "optB88-vdW", "program": "VASP 6.6.1", "in_general": "The crystal is relaxed with density functional theory in VASP, a plane-wave PAW code, using optB88-vdW, a nonlocal van der Waals functional, with spin. DFT starts from a learned potential's guess (PET-MAD or PET-OMat) where that lies near the starting structure, and from the starting structure too where the guess goes far. A few collinear magnetic orders are tried wherever a moment survives, and the relaxation keeps the starting symmetry unless such an order lowers it. All this is at 0 K, for perfectly ordered crystals, without zero-point energy, spin–orbit coupling or a Hubbard U. VASP gives the energies, forces and stresses, and our own optimiser moves the atoms and the cell, with the stress corrected for the finite cutoff.", "caveats": ["This functional's exchange is a GGA's, which makes a magnetic insulator's gap far too narrow, or closes it. In our test rev-vdW-DF2 gave NiCl₂ 1.0 eV, where HSE06 gave 4.2."]}, "notes": ["This functional's exchange is a GGA's, which makes a magnetic insulator's gap far too narrow, or closes it. In our test rev-vdW-DF2 gave NiCl₂ 1.0 eV, where HSE06 gave 4.2."], "structure": {"cell": {"a": 4.911, "c": 13.345}, "sites": [["Cr", "6b", 0, 0, 0], ["F", "18e", 0.3652, 0, 0.25]], "relaxed_in": "optB88-vdW", "starting_structure": "a measured one from the Crystallography Open Database", "before_relaxation": {"space_group": "R-3c", "cell": {"a": 4.986, "c": 13.214}, "sites": [["Cr", "6b", 0, 0, 0], ["F", "18e", 0.3847, 0, 0.25]]}}, "values": {"volume_Å3_per_atom": 11.61, "density_g_per_cm3": 3.9, "formation_energy_eV_per_atom": -2.848, "band_gap_eV": 1.87, "least_direct_gap_eV": 1.9, "magnetic_order": "antiferromagnetic", "net_spin_moment_μB_per_formula_unit": 0.0, "largest_atomic_spin_moment_μB": 2.33}, "measured": ["Measured at an unlisted temperature: a = 4.986 Å and c = 13.214 Å (Acta Crystallographica B, 2004; COD 2102652). The relaxed volume is 2.0% smaller. In the measured cell, the relaxed fractional coordinates put every atom within 0.10 Å of its measured place."], "notes_on_the_results": {"notes": ["Relaxed CrF₃: space group R-3c, 8 atoms in the primitive cell, 11.61 Å³ per atom, 3.90 g/cm³", "Neighbours: Cr has 6 F at 1.92 Å [CrF₆ octahedron]. F has 2 Cr at 1.92 Å (140° apart). The shortest Cr–Cr distance is 3.60 Å.", "Formation energy: −2.848 eV per atom, from antiferromagnetic bcc Cr (space group Im-3m) and F₂ molecules.", "Magnetism: antiferromagnetic, with no net moment. Spins are opposed in all of the Cr–Cr pairs at 3.60 Å and in none at 4.91 Å. The spins form alternating (001) layers, 2.2 Å apart. The moments within atomic spheres, whose radii are about 0.4 of each atom's shortest bond and so grow with it, are Cr ±2.33 μB.", "This is the lowest state found from eight collinear starts. On the structure relaxed from parallel spins, rougher runs with fewer k-points give the states these energies in meV per Cr, by the share of Cr–Cr pairs that are opposed: this order (all at 3.60 Å and none at 4.89 Å), −4.2; 5/6 at 3.60 Å and 1/3 at 4.89 Å, −3.9; 2/3 at 3.60 Å and 2/3 at 4.89 Å, −3.3; 1/3 at 3.60 Å and 2/3 at 4.89 Å, −1.8; parallel, 0. With each relaxed and with the full k-points, this state lies 5.9 meV per Cr below parallel spins. In the rougher runs, another order has nearly this one's energy, and a gap in optB88-vdW that is about 0.4 eV narrower. The list leaves out further states, from −0.7 up.", "Band gap (optB88-vdW): 1.87 eV, indirect, from the zone-boundary point k = (0.5, 0, 0.5) to a point near k = (0, 0.2, 0.35). The least direct gap is 1.90 eV, at the zone-boundary point k = (0, 0.5, 1). Here k is in the reciprocal axes of the conventional cell."]}, "run_times": {"this_calculation": ["The learned potential PET-OMat, first guess at the structure, which DFT may not use (8 atoms): 12 s on 4 vCPUs (Intel Xeon).", "VASP, optB88-vdW single point, 6 runs (8 atoms): from 29 s (4×4×4 k-mesh, spin-polarised, light settings) to 97 s (6×6×6 k-mesh, spin-polarised) on 16 vCPUs, summing to 5.8 min.", "VASP, optB88-vdW single point, 5 runs (spin-polarised, light settings): from 44 s (16 atoms, 32 k-points) to 2.9 min (32 atoms, 16 k-points) on 32 vCPUs, summing to 7.6 min.", "The learned potential PET-OMat, finite-difference Hessian to precondition DFT's relaxation, 3 runs: from 10 s (8 atoms) to 11 s (16 atoms) on 4 vCPUs (AMD EPYC), summing to 32 s.", "VASP, optB88-vdW relaxation, 2 runs (8 atoms, 4×4×4 k-mesh, spin-polarised): 1.8 min (3 steps) and 3.8 min (5 steps) on 16 vCPUs (Intel Xeon).", "VASP, optB88-vdW relaxation (16 atoms, 30 k-points, spin-polarised, 4 steps): 5.3 min on 32 vCPUs (Intel Xeon).", "VASP, optB88-vdW single point with band energies (8 atoms, 6×6×6 k-mesh, bands at 258 k-points, spin-polarised): 3.6 min on 16 vCPUs (Intel Xeon).", "Together these used 11 vCPU-hours."]}}